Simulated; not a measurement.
{"step": "CH3NCH2* → CH2NCH2* + H*", "face": "β-Mo₂N(001)", "about": "Part of a network of reactions for the thermal atomic layer deposition of Mo2N on itself. The slab was cut from the crystal at rev-vdW-DF2's lattice (a = 4.244, c = 7.987 Å), and is 10.3 Å thick, with its lowest 67% of atoms held and Mo and N outermost. In rev-vdW-DF2 it had the lowest surface energy of 12 endings with the film's own formula, of 8 low-index faces that aren't polar, each in its smallest cell. In rev-vdW-DF2's tests of this slab with Cl, CO and an adatom, a finer k-mesh than the energies' moved an energy of adsorption by up to 0.03 eV (1.3%), a wider cell (where the site was the same) by 0.01 eV (0.4%), and more held layers by 0.01 eV (0.6%), where the percentages are of those energies' mean size. In rev-vdW-DF2 3.5% of the bulk crystal's phonon modes are imaginary, down to 125i cm⁻¹, so it may distort, though this slab didn't. By that functional's static energies this ending would take up more N wherever the film is stable, so a lone fragment here binds to a face that would probably be partly covered. Vibrations are taken on a rigid slab, so by the reduced mass the stretch of a bond to one of its N, other than H's, can be a quarter or more too low. The film is taken to be this form of the crystal, though it may grow in another, or be amorphous.", "method": "Plane-wave PAW DFT in our DFT code. rev-vdW-DF2 made the structures and vibrations, from starts that learned potentials proposed, and r²SCAN+rVV10, optB88-vdW and RPBE are single points on those structures. optB88-vdW is close kin to rev-vdW-DF2, so their agreement shows little, and RPBE has no dispersion, so it binds large fragments too weakly. A star marks what is adsorbed. Each fragment is alone in its cell on a clean face, where a film that grows is crowded and rough. Energies are electronic, with no zero-point energy unless they say so. The slab is Mo72N36, with its lowest 72 atoms held, in a cell of 1.08 nm² by 27.5 Å, with a dipole correction. Its k-mesh is 2×2 shifted for structures and 3×3 shifted for energies, which are extrapolated from a Gaussian smearing of 0.2 eV. Each energy had a search for lower electronic states. rev-vdW-DF2's also tested for a magnet, and the other methods have spin only where it found one. Wavenumbers are with the slab held still, so by the reduced mass the stretch of a bond to one of its atoms is too low, by up to about half where that atom is much the lighter. Reactants and products are each at their lowest found, and apart, from runs that aren't among those timed here. Free molecules and solids were relaxed in rev-vdW-DF2 too, in cells and meshes of their own, and each method has one cutoff for them and the slab. Atoms count as bonded within 1.22 times the sum of their covalent radii plus 0.1 Å, and hollows of different stacking aren't told apart.", "search": "The learned potential PET-MAD began 18 scans and 40 guesses with the bonds half made, and refined the lowest, which it also tried at 24 other places. Another learned potential climbed from 32 copies of the lowest tops. DFT tried 2 of the lowest paths, and a lower one may exist. Moves between sites and conformers are taken to be faster than the step. One calculator jumped between all these structures, which is the likely cause of any warning on its trajectory's energy.", "known_errors": ["Against 15 barriers of small molecules on Ru, Rh, Ir and NiAl, derived from measurements (three are those of functionals that match molecular beams, one of them RPBE), the mean absolute error was 0.41 eV (46% of the mean size) in rev-vdW-DF2, 0.50 (55%) in r²SCAN+rVV10, 0.35 (39%) in optB88-vdW and 0.16 (18%) in RPBE. On average rev-vdW-DF2 put the 7 from the gas 0.56 eV (77%) too low, the 5 splittings on the surface 0.29 eV (31%) too low and the 3 recombinations 0.28 eV (22%) too high. In rev-vdW-DF2, 29 differences between them of over 0.2 eV (0.87 on average) were 58% off, and 86% had the right sign. So rev-vdW-DF2 missed our pass mark (0.2 eV and 25%, with differences under 50% off and 85% right in sign). RPBE met it. Trends between faces are barely tested. No measured case had a halogen, a precursor or a large ligand, or was on Mo or a silicide.", "A random 162 steps were searched again on PET-MAD alone, about three times as hard and from another seed. In rev-vdW-DF2 its top was over 0.1 eV lower (about 14% of a typical barrier) in 24, and that much higher in 11. Only 10 of the lower ones were converged saddles that lead to the products, and those were at most 0.5 eV lower.", "As a test of the program alone, VASP made r²SCAN+rVV10 single points on the same structures for 1099 steps of smaller fragments without spin. Its barriers differed from our DFT code's by a mean 0.004 eV (0.6% of their mean size), and by at most 0.03."], "outcome": "The top is a saddle that was converged on DFT's forces, with a negative curvature along its mode. DFT relaxations from its two sides gave the structures before and after it. Those could stop at 0.05 eV/Å, so either may be a shelf and no true minimum.", "top_above_the_reactants_eV": {"rev-vdW-DF2": 0.62, "r²SCAN+rVV10": 0.64, "optB88-vdW": 0.68, "RPBE": 0.77, "range": "0.15 eV, 22% of their mean size (0.06 eV without RPBE)"}, "top_above_the_free_molecule_eV": {"rev-vdW-DF2": -1.88, "r²SCAN+rVV10": -2.03, "optB88-vdW": -1.76, "RPBE": -0.51, "range": "1.52 eV, 98% of their mean size (0.27 eV without RPBE)", "signs": "agree"}, "reaction_energy_eV": {"rev-vdW-DF2": -0.16, "r²SCAN+rVV10": -0.15, "optB88-vdW": -0.07, "RPBE": 0.06, "range": "0.22 eV, 200% of their mean size (0.09 eV without RPBE)", "signs": "differ, but only by RPBE's"}, "rates": {"about": "By transition-state theory, at kT/h over the highest in free energy of the top and the two sides, with no tunnelling, diffusion or count of equivalent paths. Where two fragments meet, a constant is per site, and is to be multiplied by both coverages. The adsorbate's atoms vibrate harmonically on a rigid slab, with imaginary modes and those under 50 cm⁻¹ raised to that, which understates the entropy of what is loosely bound.", "°C": [200, 300, 400], "forward": {"rev-vdW-DF2_zero_point_change_to_the_top_eV": -0.13, "rev-vdW-DF2_prefactor_over_the_top_at_300_°C_per_s": "2.9e+12", "log10_rate_constant_per_s": {"rev-vdW-DF2": [7.2, 8.2, 8.8], "r²SCAN+rVV10": [7.0, 7.9, 8.7], "optB88-vdW": [6.6, 7.6, 8.4], "RPBE": [5.6, 6.8, 7.7], "range": [1.6, 1.4, 1.1], "range_without_RPBE": [0.6, 0.6, 0.4]}}, "backward": {"rev-vdW-DF2_zero_point_change_to_the_top_eV": 0.04, "rev-vdW-DF2_prefactor_over_the_top_at_300_°C_per_s": "8.5e+12", "log10_rate_constant_per_s": {"rev-vdW-DF2": [4.2, 5.8, 6.9], "r²SCAN+rVV10": [4.0, 5.6, 6.7], "optB88-vdW": [4.6, 6.0, 7.1], "RPBE": [4.9, 6.3, 7.3], "range": [0.9, 0.7, 0.6], "range_without_RPBE": [0.6, 0.4, 0.4]}}, "from_the_gas": {"about": "Of an ideal gas that is trapped at every collision, and then either leaves or takes this step, on 15 sites a nm².", "collisions_per_site_and_s_at_10_Pa": [12000.0, 11000.0, 10000.0], "log10_chance_per_collision": {"rev-vdW-DF2": [0.0, 0.0, 0.0], "r²SCAN+rVV10": [0.0, 0.0, 0.0], "optB88-vdW": [0.0, 0.0, 0.0], "RPBE": [0.0, -0.4, -0.9], "range": [0.0, 0.4, 0.9], "range_without_RPBE": [0.0, 0.0, 0.0]}}}, "in_rev-vdW-DF2": {"apart": {"CH3NCH2*": "C to 2 Mo; H to 1 Mo; N to 2 Mo", "CH2NCH2*": "C to 1 Mo; N to 2 Mo; C to 2 Mo; H to 1 Mo", "H*": "H to 4 Mo"}, "along_the_path": {"before": {"eV_against_the_top_on_the_structures_mesh": -0.61, "parting_C5–H8_Å": 1.11, "bonded": "C to 2 Mo; H to 1 Mo; N to 2 Mo"}, "top": {"eV_against_the_top_on_the_structures_mesh": 0.0, "parting_C5–H8_Å": 1.56, "bonded": "C to 2 Mo; H to 1 Mo (×2); N to 2 Mo; C to 1 Mo"}, "after": {"eV_against_the_top_on_the_structures_mesh": -0.73, "parting_C5–H8_Å": 3.11, "bonded": "C to 2 Mo; H to 1 Mo; N to 2 Mo; C to 1 Mo; H to 4 Mo"}}, "at_the_top": {"bonds_to_the_slab_Å": {"C1–Mo(s)": [2.26, 2.45], "H2–Mo(s)": [2.08], "N4–Mo(s)": [2.18, 2.25], "C5–Mo(s)": [2.29], "H8–Mo(s)": [1.78]}, "own_bonds_Å": {"C1–H2": 1.15, "C1–H3": 1.11, "C1–N4": 1.45, "N4–C5": 1.4, "C5–H6": 1.1, "C5–H7": 1.09}, "bader_charge_e": -0.94, "bader_charges_e": {"C1": -0.02, "H2": -0.05, "H3": 0.03, "N4": -1.11, "C5": 0.27, "H6": 0.04, "H7": 0.05, "H8": -0.16}, "work_function_eV": {"clean": 4.15, "with_it": 3.73}, "d_band_centre_of_the_bonded_atoms_when_clean_eV": -0.3, "largest_move_of_a_slab_atom_Å": 0.19, "wavenumbers_cm-1": "854i 210 225 287 343 396 411 483 490 555 894 939 1043 1081 1119 1191 1219 1408 1428 1705 2411 2872 2978 3065", "structure_Å": "C1 0.00 0.00 1.41; H2 -0.45 -1.03 1.66; H3 -0.33 0.58 2.30; N4 1.44 -0.12 1.32; C5 2.22 0.80 2.05; H6 1.66 1.39 2.78; H7 3.17 0.40 2.42; H8 2.92 2.00 1.34; Mo(s) -0.82 -1.50 -0.33; Mo(s) -0.79 1.34 -0.23; Mo(s) 2.19 1.39 -0.17; Mo(s) 2.07 -1.51 -0.23"}}, "notes": ["No barrier was sought between the gas and its adsorbed state."], "doubts": ["Some of these results are doubtful; see the notes after them."], "notes_on_the_results": {"doubts": ["CH2NCH2* had the program's warning on its electronic state: density in vacuum."]}, "run_times": ["a search for a fragment's poses with the learned potential PET-MAD (116 atoms): 617 s on 16 vCPUs (AMD EPYC).", "a search for a step's saddles with the learned potential PET-MAD (116 atoms): 1,451 s on 16 vCPUs (Intel Xeon).", "rev-vdW-DF2 search for a saddle and its ends in our DFT code, with the learned potential PET-MAD choosing the steps (116 atoms): 3,103 s on 16 vCPUs (Intel Xeon).", "rev-vdW-DF2 relaxation of a slab in our DFT code (108 atoms): 56 s on 16 vCPUs (AMD EPYC).", "rev-vdW-DF2 single point on a slab in our DFT code, with a search for lower electronic states, 3 runs (108 to 116 atoms): 31 to 1,487 s each on 16 vCPUs (AMD EPYC, Intel Xeon).", "r²SCAN+rVV10 single point on a slab in our DFT code, with a search for lower electronic states, 2 runs (108 to 116 atoms): 227 to 538 s each on 16 vCPUs (AMD EPYC, Intel Xeon).", "optB88-vdW single point on a slab in our DFT code, with a search for lower electronic states, 2 runs (108 to 116 atoms): 91 to 95 s each on 16 vCPUs (AMD EPYC, Intel Xeon).", "RPBE single point on a slab in our DFT code, with a search for lower electronic states, 2 runs (108 to 116 atoms): 122 to 157 s each on 16 vCPUs (Intel Xeon).", "searches for saddles and their ends with a learned potential, and not DFT (116 atoms): 22 s on one shared H100.", "rev-vdW-DF2 force constants of an adsorbate by finite differences in our DFT code, 2 runs (116 atoms): 587 to 1,097 s each on 16 vCPUs (AMD EPYC, Intel Xeon)."]}